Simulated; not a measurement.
{"formula": "La2Rh2Au", "space_group": "P4/mbm", "property": "plasma frequency and Fermi velocity", "method": {"name": "r²SCAN", "program": "The DFT code and BoltzTraP2 26.3.1", "known_error": "In our tests on 28 metals, its plasma frequencies missed the measured ones by 13% in the median and were mostly too high, most of all in the magnets Fe and FeSn, at 1.7 and 2.6 times the measured."}, "notes": ["BoltzTraP2 interpolated the bands from 11286 irreducible k-points. The sums over the Fermi surface are at 300 K, without spin–orbit coupling. The plasma frequency is Drude's, unscreened. All electrons are taken to have one mean free path λ, which isn't calculated. Correlations that make electrons heavier are left out."], "caution": "The crystal's structure or ground state is in some doubt; see the notes after the results.", "values": {"plasma_frequency_eV": 3.36, "rms_fermi_velocity_1e5_m_per_s": 3.77, "resistivity_times_mean_free_path_1e-16_ohm_m2": 18.1, "lowest_plasma_frequency_eV": 3.26, "highest_plasma_frequency_eV": 3.54, "resistivity_times_mean_free_path_along_best_axis_1e-16_ohm_m2": 17.0, "resistivity_times_mean_free_path_along_worst_axis_1e-16_ohm_m2": 18.8}, "structure": {"cell": {"a": 7.555, "c": 3.903}, "sites": [["La", "4g", 0.1758, 0.6758, 0], ["Rh", "4h", 0.3664, 0.8664, 0.5], ["Au", "2b", 0, 0, 0.5]], "relaxed_in": "r²SCAN", "starting_structure": "a calculated one from the Alexandria database"}, "ground_state": {"method": "r²SCAN", "program": "dft", "energy_above_hull_meV_per_atom": 27, "magnetic_order": "none"}, "notes_on_the_results": {"notes": ["The plasma frequency is 3.26 eV in the ab plane and 3.54 along c, with a root mean square of 3.36. On their own k-mesh, these sums have 0.68 states per eV and atom at the Fermi level.", "The resistivity times λ is 18.8 × 10⁻¹⁶ Ω m² in the ab plane and 17.0 along c, with a harmonic mean of 18.1.", "The remaining notes are on the crystal's structure and ground state.", "Another structure of this formula, one from Alexandria in space group Cmmm, lies 19 meV per atom below the crystal."]}, "run_times": {"this_property": ["r²SCAN single point with band energies (10 atoms, 192 k-points, bands at 48 k-points): 20 s on 4 vCPUs (AMD EPYC).", "r²SCAN single point with band energies, 27 runs (10 atoms, 192 k-points): from 10 s (bands at 106 k-points) to 73 s (bands at 616 k-points) on 16 vCPUs, summing to 13 min.", "BoltzTraP2, band interpolation and Boltzmann transport, 5 runs (10 atoms, 7 bands): from 4 s (48 irreducible k-points) to 25 s (1,530 irreducible k-points) on 4 vCPUs (AMD EPYC), summing to 46 s.", "BoltzTraP2, band interpolation and Boltzmann transport, 2 runs (10 atoms, 7 bands): 89 s (4,186 irreducible k-points) and 11 min (11,286 irreducible k-points) on 32 vCPUs (Intel Xeon).", "Together these used 10 vCPU-hours."]}}